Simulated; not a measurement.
{"formula": "Be2PN3", "space_group": "Cmc2_1", "property": "point defect", "of": {"defect": "interstitial H"}, "method": {"name": "HSE06 supercell at one k-point, with the atoms held where r²SCAN left them after a search in PBEsol, and corrected for its size", "program": "VASP 6.6.1, with our DFT code for the band gap and the permittivities, and pydefect 0.10.1 for the correction", "known_error": "Hydrogen's levels were 0.09 eV from measured ones on average in eight semiconductors, though in wide gaps it came out deep where a shallow state is also seen."}, "notes": ["Charges from +1 to −1 were calculated, in a supercell of 96 atoms whose images lie 9.7 Å apart. There, at one mean-value k-point, away from Γ, VASP relaxed twelve defect structures with PBEsol, and then, with r²SCAN, the best at each charge that the defect held. A relaxation stops, often at its first step in the second functional, once it is predicted to gain under 4 meV more in the first or 8 meV in the second, and that gain is counted. One that runs out of steps may have up to 50 meV left. The size correction (after Kumagai and Oba) uses a static permittivity of 8.3 to 9.4 by axis.", "Only its likeliest places were calculated, so a lower one may have been missed. Only the nearest neighbours are listed, so longer bonds may be left out.", "The remaining notes are on the crystal's structure and ground state.", "The gap in r²SCAN is typically 20 to 30% too narrow, by our tests."], "caution": "Some of these results are doubtful; see the notes after them.", "values": {"host_band_gap_eV": 6.33, "stable_charges": [1, -1], "transition_levels": [{"charges": "+1/-1", "above_valence_band_eV": 4.01, "below_conduction_band_eV": 2.32}]}, "structure": {"cell": {"a": 8.428, "b": 4.873, "c": 4.564}, "sites": [["Be", "8b", 0.1714, 0.1613, 0], ["P", "4a", 0, 0.3236, 0.484], ["N", "4a", 0, 0.3509, 0.8554], ["N", "8b", 0.16, 0.1733, 0.3794]], "relaxed_in": "r²SCAN", "starting_structure": "a calculated one, made by putting other elements into a structure from the Materials Project or the Crystallography Open Database and relaxing it with the learned potential PET-OMat"}, "ground_state": {"method": "r²SCAN", "program": "our DFT code", "energy_above_hull_meV_per_atom": 0, "magnetic_order": "none"}, "notes_on_the_results": {"notes": ["VASP then ran HSE06 on three of the defect's structures and on the perfect cell, with the atoms held. Those are the states that were stable in r²SCAN or might become so, and the hybrid hasn't tested any other charge. The valence-band top is the perfect cell's highest level, moved by r²SCAN's step from its k-point to the true top, and the gap of 6.3 eV is HSE06's by our DFT code.", "As the Fermi level rises through the gap, the defect's charge goes from +1 to −1. (+1/−1) lies 4.01 eV above the valence-band top and 2.32 eV below the conduction-band bottom. It takes more than one electron at once (negative U), and there the charge 0 lies 1.26 eV higher.", "Counting from the valence-band top, the study from r²SCAN's energies, in the same gap, has (+1/−1) at 4.05 eV.", "At a charge of +1, it has 1 N at 1.02 Å, and one Be atom has moved 0.9 Å away from it. At a charge of −1, it has 1 P at 1.36 Å.", "HSE06 often makes so wide a gap too narrow, by a few tenths of an eV or, in the widest, by over 2 eV, so levels may lie further from one edge or both than is given, and one just inside the true gap may be missed."]}, "run_times": {"this_property": ["Our DFT code, r²SCAN single point (12 atoms, 90 k-points): 3 s on 4 vCPUs (AMD EPYC 9R45).", "Our DFT code, HSE06 single point with band energies (12 atoms, 64 k-points, bands at 4 k-points): 15 s on 16 vCPUs (AMD EPYC).", "Our DFT code, r²SCAN single point with band energies (12 atoms, 216 k-points, bands at 4 k-points): 4 s on 4 vCPUs (AMD EPYC 9R45).", "Our DFT code, r²SCAN DFPT Γ-point phonons, permittivity and Born charges with their ground state (12 atoms, 90 k-points, further k-points of its own for the field's response): 14 s on 16 vCPUs (AMD EPYC).", "pydefect, finite-size charge corrections, 14 runs: 2 s each on 4 vCPUs, summing to 28 s.", "Its runs, timed or not, include those on the perfect crystal, and the semilocal search for the defect's structures."]}}